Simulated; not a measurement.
{"formula": "La2Rh3CuP4", "space_group": "P-4m2", "property": "plasma frequency and Fermi velocity", "method": {"name": "r²SCAN", "program": "The DFT code and BoltzTraP2 26.3.1", "known_error": "In our tests on 28 metals, its plasma frequencies missed the measured ones by 13% in the median and were mostly too high, most of all in the magnets Fe and FeSn, at 1.7 and 2.6 times the measured."}, "notes": ["BoltzTraP2 interpolated the bands from 312 irreducible k-points. The sums over the Fermi surface are at 300 K, without spin–orbit coupling. The plasma frequency is Drude's, unscreened. All electrons are taken to have one mean free path λ, which isn't calculated. Correlations that make electrons heavier are left out."], "structure": {"cell": {"a": 4.231, "c": 9.491}, "sites": [["La", "2g", 0, 0.5, 0.2541], ["Rh", "1a", 0, 0, 0], ["Rh", "2g", 0, 0.5, 0.6086], ["Cu", "1b", 0.5, 0.5, 0], ["P", "1c", 0.5, 0.5, 0.5], ["P", "1d", 0, 0, 0.5], ["P", "2g", 0, 0.5, 0.8671]], "relaxed_in": "r²SCAN", "starting_structure": "a calculated one from the Alexandria database"}, "values": {"plasma_frequency_eV": 4.0, "rms_fermi_velocity_1e5_m_per_s": 4.91, "resistivity_times_mean_free_path_1e-16_ohm_m2": 16.0, "lowest_plasma_frequency_eV": 2.12, "highest_plasma_frequency_eV": 4.67, "resistivity_times_mean_free_path_along_best_axis_1e-16_ohm_m2": 11.8, "resistivity_times_mean_free_path_along_worst_axis_1e-16_ohm_m2": 53.4}, "ground_state": {"method": "r²SCAN", "program": "dft", "energy_above_hull_meV_per_atom": 16, "magnetic_order": "none"}, "notes_on_the_results": {"notes": ["The plasma frequency is 4.67 eV in the ab plane and 2.12 along c, with a root mean square of 4.00. On their own k-mesh, these sums have 0.43 states per eV and atom at the Fermi level.", "The resistivity times λ is 11.8 × 10⁻¹⁶ Ω m² in the ab plane and 53.4 along c, with a harmonic mean of 16.0."]}, "run_times": {"this_property": ["r²SCAN single point with band energies (10 atoms, 294 k-points, bands at 56 k-points): 19 s on 4 vCPUs (AMD EPYC).", "r²SCAN single point with band energies, 4 runs (10 atoms, 294 k-points): from 12 s (bands at 126 k-points) to 27 s (bands at 320 k-points) on 16 vCPUs (AMD EPYC), summing to 78 s.", "BoltzTraP2, band interpolation and Boltzmann transport, 3 runs (10 atoms, 6 bands): from 5 s (56 irreducible k-points) to 5 s (312 irreducible k-points) on 4 vCPUs (AMD EPYC), summing to 15 s.", "Together these used 23 vCPU-minutes."]}}